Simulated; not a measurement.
{"formula": "Ca4LaY3Se8", "space_group": "R-3m", "property": "Bader charges", "method": {"name": "r²SCAN+rVV10, with Bader's analysis of the density", "program": "our DFT code", "known_error": "In our tests on over 100 crystals, our DFT code's and VASP's mean charges of an element differed by 0.01 e in the median, and by about 0.3 e at most, in perchlorates, where our DFT code's match a calculation with all the electrons."}, "notes": ["A Bader charge is not an oxidation state: in a salt it's usually smaller, and in an alloy it also counts how the atoms share the space.", "Our own script averages the atoms' charges, and gives any maximum of the density on a bond between two like atoms of a non-metal or metalloid to those atoms.", "Electrons between the atoms, as in an electride, count as an atom's unless the density has a maximum there."], "structure": {"cell": {"a": 8.239, "c": 20.473}, "sites": [["Ca", "3a", 0, 0, 0], ["Ca", "9e", 0.5, 0, 0], ["La", "3b", 0, 0, 0.5], ["Y", "9d", 0.5, 0, 0.5], ["Se", "6c", 0, 0, 0.2486], ["Se", "18h", 0.1622, 0.8378, 0.0826]], "relaxed_in": "r²SCAN+rVV10", "starting_structure": "a calculated one from the Alexandria database"}, "values": {"mean_charges_e": {"Ca": 1.43, "La": 1.56, "Y": 1.76, "Se": -1.57}, "mean_basin_volumes_Å3": {"Ca": 13.7, "La": 22.4, "Y": 16.4, "Se": 34.3}}, "ground_state": {"method": "r²SCAN+rVV10", "program": "our DFT code", "energy_above_hull_meV_per_atom": 34, "magnetic_order": "none"}, "run_times": {"this_property": ["Our DFT code, r²SCAN+rVV10 single point with Bader charges (16 atoms, 8×8×8 k-mesh): 25 s on 16 vCPUs (AMD EPYC)."]}}